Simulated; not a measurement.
{"formula": "KFe(CO3)2", "space_group": "R-3", "property": "relaxed structure and formation energy", "method": {"name": "r²SCAN+U (U = 2.5 eV on Fe)", "program": "dft", "known_error": "On oxides and halides with a U in our tests, it missed measured formation enthalpies by 0.03 eV per atom and volumes by 1% on average. Its competing phases and elements may have used any of our builds. Put on one zero, their energies agreed within 0.13 meV per atom in nine of ten, but about one magnetic run in fifty ended in another state."}, "notes": ["A learned potential took the relaxation's first steps, and DFT finished it. No distortion of lower symmetry was looked for, except any that an order of spins or orbitals brings, so the crystal may be unstable against one.", "The hull is built from a list of measured and predicted phases of these elements, in the same method. Most of those were relaxed by a learned potential and then loosely by DFT, which in a few left the potential's cell as it was.", "The energies of the metals with a U, and of O₂, F₂ and Cl₂, each have a shift that is fitted to measured formation enthalpies.", "The formation energy is relative to bcc K, Fe's fitted energy, graphite and O₂'s fitted energy.", "Our list of phases has no other structure of this formula, so none was compared.", "A non-collinear magnetic order, of which none was calculated, may be lower.", "Its gap is called direct or indirect in the zone of the magnetic cell, which is twice as large as the crystal's primitive cell and folds its bands.", "In our tests on oxides, the gap in r²SCAN with a U missed measured ones by 0.5 eV on average, and was about as often too wide as too narrow.", "r²SCAN+U can choose the wrong magnetic order, or give one to a crystal that really has none."], "values": {"formation_energy_eV_per_atom": -1.751, "energy_above_hull_meV_per_atom": 0, "band_gap_eV": 2.42, "gap_is_direct": false, "least_direct_gap_eV": 2.51, "density_g_per_cm3": 2.92, "volume_Å3_per_atom": 12.21, "magnetic_order": "antiferromagnetic", "kind_of_order_is_decided_in_this_method": true, "net_moment_μB_per_formula_unit": 0.0, "dimensions_of_bonding": 3, "is_polar": false, "nearest_neighbours_Å": {"C–O": 1.28, "Fe–O": 2.02, "K–O": 2.72}, "neighbours": {"K": "6 O at 2.72 Å [KO₆ octahedron, angles 79 to 101°; 6 more O at 3.40 Å]", "Fe": "6 O at 2.02 Å [FeO₆ octahedron]", "C": "3 O at 1.28 Å", "O": "1 C at 1.28 Å, 1 Fe at 2.02 Å (C–O–Fe 131°) and 1 K at 2.72 Å"}, "lowest_mixture_of_other_formulas": [{"formula": "K2C2O5", "space_group": "P2_1", "share_of_atoms": 0.45, "formation_energy_eV_per_atom": -1.85, "structure_is_from": "our own calculations"}, {"formula": "CO2", "space_group": "Pa-3", "share_of_atoms": 0.3, "formation_energy_eV_per_atom": -1.463, "structure_is_from": "the Materials Project"}, {"formula": "Fe2O3", "space_group": "R-3c", "share_of_atoms": 0.25, "formation_energy_eV_per_atom": -1.703, "structure_is_from": "the Materials Project"}], "energy_above_that_mixture_meV_per_atom": -53}, "structure": {"cell": {"a": 4.845, "c": 18.02}, "sites": [["K", "3a", 0, 0, 0], ["Fe", "3b", 0, 0, 0.5], ["C", "6c", 0, 0, 0.2294], ["O", "18f", 0.0455, 0.4331, 0.8979]], "relaxed_in": "r²SCAN+U (U = 2.5 eV on Fe)", "before_relaxation": {"source": "a calculated one from the Alexandria database", "space_group": "R-3", "cell": {"a": 4.905, "c": 18.285}, "sites": [["K", "3a", 0, 0, 0], ["Fe", "3b", 0, 0, 0.5], ["C", "6c", 0, 0, 0.229], ["O", "18f", 0.0452, 0.4355, 0.8976]]}}, "notes_on_the_results": {"notes": ["Through its 6 O, Fe shares corners with 6 C. Through its 3 O, C shares corners with 3 Fe. That count leaves out K.", "The relaxed crystal is itself among the listed phases, one from Alexandria.", "Occupations of the d shells' natural orbitals, out of 1 for each spin, with U = 2.5 eV on Fe: Fe, majority 1.00 × 2, 0.99 × 3 and minority 0.24 × 2, 0.08 × 3."]}, "run_times": {"relaxation_and_ground_state": ["The learned potential PET-OMat, first guess at the structure, which DFT may not use (10 atoms): 12 s on 4 vCPUs (AMD EPYC).", "r²SCAN+U single point, 8 runs (spin-polarised): from 10 s (10 atoms, 81 k-points) to 17 s (20 atoms, 49 k-points, light settings) on 4 vCPUs, summing to 99 s.", "r²SCAN+U single point, 4 runs (spin-polarised): from 8 s (20 atoms, 54 k-points, light settings) to 33 s (20 atoms, 196 k-points) on 16 vCPUs (Intel Xeon), summing to 62 s.", "r²SCAN+U relaxation (10 atoms, 81 k-points, spin-polarised, 7 steps): 9 s on 16 vCPUs (Intel Xeon).", "r²SCAN+U single point (10 atoms, 81 k-points, light settings): 5 s on 4 vCPUs (AMD EPYC).", "r²SCAN+U single point with band energies, 3 runs (20 atoms, 196 k-points, spin-polarised): from 25 s (bands at 176 k-points) to 40 s (bands at 66 k-points) on 16 vCPUs, summing to 91 s.", "Together these used 51 vCPU-minutes."]}}